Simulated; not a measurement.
{"step": "CH2OH* → HCHO* + H*", "face": "tetragonal MoSi₂(110)", "about": "Part of a network of reactions for the thermal atomic layer deposition of MoSi2 on itself. The slab was cut from the crystal at rev-vdW-DF2's lattice (a = 3.215, c = 7.867 Å), and is 6.8 Å thick, with its lowest 50% of atoms held and Mo and Si outermost. In rev-vdW-DF2 its surface energy is 8% above that of the lowest face that was tried, (112), at chemical potentials midway between those of the film's equilibria with its two neighbouring solids. In rev-vdW-DF2's tests of this slab with Cl, CO and an adatom, a finer k-mesh than the energies' moved an energy of adsorption by up to 0.005 eV (0.2%), a wider cell (where the site was the same) by 0.007 eV (0.3%), and more held layers by 0.04 eV (2.1%), where the percentages are of those energies' mean size. The film is taken to be this form of the crystal, though it may grow in another, or be amorphous.", "method": "Plane-wave PAW DFT in our DFT code. rev-vdW-DF2 made the structures and vibrations, from starts that learned potentials proposed, and r²SCAN+rVV10, optB88-vdW and RPBE are single points on those structures. optB88-vdW is close kin to rev-vdW-DF2, so their agreement shows little, and RPBE has no dispersion, so it binds large fragments too weakly. A star marks what is adsorbed. Each fragment is alone in its cell on a clean face, where a film that grows is crowded and rough. Energies are electronic, with no zero-point energy unless they say so. The slab is Mo28Si56, with its lowest 42 atoms held, in a cell of 1.25 nm² by 22.5 Å, with a dipole correction. Its k-mesh is 2×2 shifted for structures and 3×3 for energies, which are extrapolated from a Gaussian smearing of 0.2 eV. Each energy had a search for lower electronic states. rev-vdW-DF2's also tested for a magnet, and the other methods have spin only where it found one. Wavenumbers are with the slab held still, so by the reduced mass the stretch of a bond to one of its atoms is too low, by up to about half where that atom is much the lighter. Reactants and products are each at their lowest found, and apart, from runs that aren't among those timed here. Atoms count as bonded within 1.22 times the sum of their covalent radii plus 0.1 Å, and hollows of different stacking aren't told apart.", "search": "The learned potential PET-MAD began 18 scans and 40 guesses with the bonds half made, and refined the lowest, which it also tried at 24 other places. Another learned potential climbed from 32 copies of the lowest tops. DFT tried 4 of the lowest paths, and a lower one may exist. Moves between sites and conformers are taken to be faster than the step. One calculator jumped between all these structures, which is the likely cause of any warning on its trajectory's energy.", "known_errors": ["Against 15 barriers of small molecules on Ru, Rh, Ir and NiAl, derived from measurements (three are those of functionals that match molecular beams, one of them RPBE), the mean absolute error was 0.41 eV (46% of the mean size) in rev-vdW-DF2, 0.50 (55%) in r²SCAN+rVV10, 0.35 (39%) in optB88-vdW and 0.16 (18%) in RPBE. On average rev-vdW-DF2 put the 7 from the gas 0.56 eV (77%) too low, the 5 splittings on the surface 0.29 eV (31%) too low and the 3 recombinations 0.28 eV (22%) too high. In rev-vdW-DF2, 29 differences between them of over 0.2 eV (0.87 on average) were 58% off, and 86% had the right sign. So rev-vdW-DF2 missed our pass mark (0.2 eV and 25%, with differences under 50% off and 85% right in sign). RPBE met it. Trends between faces are barely tested. No measured case had a halogen, a precursor or a large ligand, or was on Mo or a silicide.", "A random 162 steps were searched again on PET-MAD alone, about three times as hard and from another seed. In rev-vdW-DF2 its top was over 0.1 eV lower (about 14% of a typical barrier) in 24, and that much higher in 11. Only 10 of the lower ones were converged saddles that lead to the products, and those were at most 0.5 eV lower.", "As a test of the program alone, VASP made r²SCAN+rVV10 single points on the same structures for 1099 steps of smaller fragments without spin. Its barriers differed from our DFT code's by a mean 0.004 eV (0.6% of their mean size), and by at most 0.03."], "outcome": "The top is a saddle that was converged on DFT's forces, with a negative curvature along its mode. DFT relaxations from its two sides gave the structures before and after it. Those could stop at 0.05 eV/Å, so either may be a shelf and no true minimum.", "top_above_the_reactants_eV": {"rev-vdW-DF2": 0.66, "r²SCAN+rVV10": 0.71, "optB88-vdW": 0.76, "RPBE": 0.78, "range": "0.12 eV, 16% of their mean size (0.10 eV without RPBE)"}, "reaction_energy_eV": {"rev-vdW-DF2": -0.84, "r²SCAN+rVV10": -0.96, "optB88-vdW": -0.79, "RPBE": -0.56, "range": "0.40 eV, 51% of their mean size (0.17 eV without RPBE)", "signs": "agree"}, "rates": {"about": "By transition-state theory, at kT/h over the highest in free energy of the top and the two sides, with no tunnelling, diffusion or count of equivalent paths. Where two fragments meet, a constant is per site, and is to be multiplied by both coverages. The adsorbate's atoms vibrate harmonically on a rigid slab, with imaginary modes and those under 50 cm⁻¹ raised to that, which understates the entropy of what is loosely bound.", "°C": [200, 300, 400], "forward": {"rev-vdW-DF2_zero_point_change_to_the_top_eV": -0.21, "rev-vdW-DF2_prefactor_over_the_top_at_300_°C_per_s": "4.5e+12", "log10_rate_constant_per_s": {"rev-vdW-DF2": [7.7, 8.6, 9.3], "r²SCAN+rVV10": [7.2, 8.2, 8.9], "optB88-vdW": [6.7, 7.8, 8.5], "RPBE": [6.5, 7.6, 8.4], "range": [1.2, 1.0, 0.9], "range_without_RPBE": [1.0, 0.8, 0.8]}}, "backward": {"rev-vdW-DF2_zero_point_change_to_the_top_eV": -0.02, "rev-vdW-DF2_prefactor_over_the_top_at_300_°C_per_s": "9.5e+12", "log10_rate_constant_per_s": {"rev-vdW-DF2": [-2.9, -0.1, 1.9], "r²SCAN+rVV10": [-4.6, -1.5, 0.7], "optB88-vdW": [-3.4, -0.5, 1.5], "RPBE": [-1.1, 1.4, 3.1], "range": [3.5, 2.9, 2.4], "range_without_RPBE": [1.7, 1.4, 1.2]}}}, "in_rev-vdW-DF2": {"apart": {"CH2OH*": "C to 1 Si; O to 1 Mo", "HCHO*": "C to 1 Mo and 1 Si; H to 1 Mo; O to 1 Mo and 1 Si", "H*": "H to 1 Mo"}, "along_the_path": {"before": {"eV_against_the_top_on_the_structures_mesh": -0.5, "parting_O4–H5_Å": 0.98, "bonded": "C to 1 Mo; O to 1 Si"}, "top": {"eV_against_the_top_on_the_structures_mesh": 0.0, "parting_O4–H5_Å": 1.3, "bonded": "C to 1 Mo; O to 1 Si"}, "after": {"eV_against_the_top_on_the_structures_mesh": -0.89, "parting_O4–H5_Å": 2.42, "bonded": "C to 1 Mo; O to 1 Si; H to 1 Mo and 1 Si"}}, "at_the_top": {"bonds_to_the_slab_Å": {"C1–Mo(s)": [2.25], "O4–Si(s)": [1.84]}, "own_bonds_Å": {"C1–H2": 1.1, "C1–H3": 1.1, "C1–O4": 1.48}, "bader_charge_e": -0.95, "bader_charges_e": {"C1": 0.05, "H2": 0.01, "H3": 0.02, "O4": -1.16, "H5": 0.12}, "work_function_eV": {"clean": 4.45, "with_it": 4.47}, "d_band_centre_of_the_bonded_atoms_when_clean_eV": -0.11, "largest_move_of_a_slab_atom_Å": 0.2, "wavenumbers_cm-1": "1311i 152 221 233 416 446 561 807 919 1070 1112 1152 1394 2925 2983", "structure_Å": "C1 0.00 0.00 2.00; H2 0.83 -0.28 2.67; H3 -0.61 0.76 2.52; O4 -0.88 -1.19 1.88; H5 -0.06 -2.08 1.42; Mo(s) 0.51 0.84 -0.02; Si(s) -1.33 -1.13 0.10"}}, "run_times": ["a search for a fragment's poses with the learned potential PET-MAD (89 atoms): 186 s on 16 vCPUs (AMD EPYC).", "a search for a step's saddles with the learned potential PET-MAD (89 atoms): 632 s on 16 vCPUs (Intel Xeon).", "rev-vdW-DF2 search for a saddle and its ends in our DFT code, with the learned potential PET-MAD choosing the steps, 2 runs (89 atoms): 542 to 1,419 s each on 16 vCPUs (AMD EPYC, Intel Xeon).", "rev-vdW-DF2 relaxation of a slab in our DFT code (84 atoms): 23 s on 16 vCPUs (AMD EPYC).", "rev-vdW-DF2 single point on a slab in our DFT code, with a search for lower electronic states, 3 runs (84 to 89 atoms): 35 to 324 s each on 16 vCPUs (AMD EPYC, Intel Xeon).", "r²SCAN+rVV10 single point on a slab in our DFT code, with a search for lower electronic states, 2 runs (84 to 89 atoms): 150 to 251 s each on 16 vCPUs (Intel Xeon).", "optB88-vdW single point on a slab in our DFT code, with a search for lower electronic states, 2 runs (84 to 89 atoms): 54 to 63 s each on 16 vCPUs (Intel Xeon).", "RPBE single point on a slab in our DFT code, with a search for lower electronic states, 2 runs (84 to 89 atoms): 35 to 101 s each on 16 vCPUs (AMD EPYC, Intel Xeon).", "searches for saddles and their ends with a learned potential, and not DFT (89 atoms): 13 s on one shared H100.", "rev-vdW-DF2 force constants of an adsorbate by finite differences in our DFT code (89 atoms): 448 s on 16 vCPUs (AMD EPYC)."]}